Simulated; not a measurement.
{"formula": "AuHfF6", "space_group": "I4/mmm", "property": "band gap", "method": {"name": "HSE06, without phonons or spin–orbit coupling, but for the values that name the coupling", "program": "dft", "known_error": "We have no test on such magnets, and in our tests on 44 magnetic insulators of 3d metals HSE06 missed the measured gap by 0.7 eV on average."}, "notes": ["The least direct gap is taken within one spin.", "HSE06's band edges were sought on its k-mesh, at points where the ground state's bands lie at or near their edges, and where its own levels pointed to a narrower gap. So a place that symmetry doesn't fix is usually taken from those bands, and is only rough.", "That is with the moments along c, and is only an estimate, since a magnet's band edges may be other states in the two methods.", "Coordinates of k are in the reciprocal axes of the conventional cell.", "The remaining notes are on the crystal's structure and ground state.", "r²SCAN can choose the wrong magnetic order, or give one to a crystal that really has none."], "caution": "The crystal's structure or ground state is in some doubt; see the notes after the results.", "structure": {"cell": {"a": 6.139, "c": 8.225}, "sites": [["Au", "2a", 0, 0, 0], ["Hf", "2b", 0, 0, 0.5], ["F", "4e", 0, 0, 0.2532], ["F", "8h", 0.2714, 0.2714, 0]], "relaxed_in": "r²SCAN", "starting_structure": "a calculated one from the Alexandria database"}, "values": {"band_gap_eV": 2.25, "gap_type": "indirect", "valence_top_at": "zone-boundary point k = (0.5, 0, 0.5)", "conduction_bottom_at": "Γ", "least_direct_gap_eV": 2.53, "least_direct_gap_at": "near k = (0.48, 0, 0)", "band_gap_with_spin_orbit_eV": 2.16, "sizes_of_the_largest_moments_within_atomic_spheres_μB": {"Au": 0.64}}, "ground_state": {"method": "r²SCAN", "program": "dft", "energy_above_hull_meV_per_atom": 157, "band_gap_eV": 0.49, "band_gap_with_spin_orbit_eV": 0.4, "magnetic_order": "ferromagnetic", "kind_of_order_is_decided_in_this_method": false}, "notes_on_the_results": {"notes": ["Both edges belong to the minority spin.", "The gap with spin–orbit coupling is HSE06's, less the 0.09 eV that the coupling takes from the gap in r²SCAN on this structure.", "The remaining notes are on the crystal's structure and ground state.", "The crystal's relaxation began in space group Fm-3m with 8 atoms in the primitive cell, and didn't keep that symmetry.", "The magnetic order is undecided, since the lowest states are too close to rank with confidence."]}, "run_times": {"this_property": ["HSE06 single point with band energies (8 atoms, 75 k-points, bands at 5 k-points, spin-polarised): 16 s on 16 vCPUs (AMD EPYC)."]}}